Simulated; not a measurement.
{"formula": "Y2Ti2O7", "space_group": "Fd-3m", "property": "the elastic constants, and the bulk, shear and Young's moduli, in HSE06", "method": {"name": "small strains in HSE06, starting from the crystal as relaxed in HSE06", "program": "dft", "run_in": "HSE06", "as_run": ["The DFT code strained the relaxed crystal in HSE06. Its stresses are corrected for a coarse k-mesh by runs of r²SCAN."], "in_general": "The crystal is relaxed in HSE06, with D3 dispersion if its ground state is in HSE06+D3 or has layers, chains or molecules, and strained slightly along each independent direction, in its magnetic order. Each cell's atoms are relaxed on a coarse k-mesh, and r²SCAN's change of stress on a fine one corrects for that, except in magnetic, correlated or nearly gapless insulators. The moduli are Hill's means at 0 K. The DFT code relaxes the crystal and each strained cell's atoms, and gives the stresses. Our own scripts combine them and fit the constants."}, "notes": ["The DFT code strained the relaxed crystal in HSE06. Its stresses are corrected for a coarse k-mesh by runs of r²SCAN."], "values": {"bulk_modulus_in_HSE06_in_GPa": 207, "shear_modulus_in_HSE06_in_GPa": 113, "Young's_modulus_in_HSE06_in_GPa": 287}, "structure": {"origin_choice": 2, "cell": {"a": 10.065}, "sites": [["Y", "16c", 0, 0, 0], ["Ti", "16d", 0.5, 0.5, 0.5], ["O", "8a", 0.125, 0.125, 0.125], ["O", "48f", 0.4207, 0.125, 0.125]], "relaxed_in": "HSE06", "starting_structure": "a measured one from the Crystallography Open Database"}, "notes_on_the_results": {"notes": ["Elastic constants in GPa (atoms relaxed under strains of about 1%): C₁₁ = 371, C₁₂ = 125, C₄₄ = 107.", "A polycrystal, by Hill's mean: bulk modulus 207 GPa, shear modulus 113 GPa, Young's modulus 287 GPa, Poisson's ratio 0.27.", "Held at the hybrid's lattice and not its own, and with its atoms relaxed, r²SCAN gives a bulk modulus of 211 GPa and a shear modulus of 113 GPa."]}, "run_times": {"this_calculation": ["r²SCAN relaxation in a fixed cell for the elastic constants (22 atoms, 4×4×4 k-mesh, 3 steps): 17 s on 4 vCPUs (AMD EPYC).", "r²SCAN relaxation in a fixed cell for the elastic constants, 2 runs (22 atoms, 4×4×4 k-mesh, 5 steps): 21 to 26 s each on 16 vCPUs.", "HSE06 relaxation in a fixed cell for the elastic constants, 2 runs (22 atoms, 16 k-points): 72 s (4 steps) and 1.8 min (5 steps) on 16 vCPUs (AMD EPYC).", "r²SCAN single point for the elastic constants, 4 runs (22 atoms): from 5 s (16 k-points) to 10 s (4×4×4 k-mesh) on 4 vCPUs (AMD EPYC), summing to 31 s.", "Together these used 64 vCPU-minutes."]}}